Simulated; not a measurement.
{"formula": "RbGd2CuS4", "space_group": "Cmcm", "property": "lattice thermal conductivity", "of": {"temperature_K": 600}, "method": {"name": "the phonons' Boltzmann equation with three-phonon, four-phonon and isotope scattering but none by spins, and wave-like tunnelling between branches, on forces from r²SCAN", "program": "The DFT code, phono3py 4.13 and FourPhonon 1.3, with our own scripts for the force constants", "known_error": "In our test of r²SCAN near 300 K on 7 crystals with such strongly damped phonons, it was typically a factor of 1.4 from the measured value, and mostly too low. None of those was a metal or a magnet, or held hydrogen."}, "notes": ["The conductivity is a mean over directions, for the perfect lattice as it is at 0 K, whether or not that survives to this temperature.", "The force constants were fitted to the forces in 86 randomly displaced supercells, with Born charges found by perturbation theory with PBEsol, on the crystal as relaxed in that.", "The forces are those of the antiferromagnetic state that was calculated, at 0 K. Heat that the spins carry is left out, and so is their scattering of phonons. That scattering would lower the lattice's part, above all where the spins are disordered. In our test at 300 K, MnF₂, MnO and MnTe, and NiO and Fe₂O₃ with a U, came out at 0.7 to 1.4 times their measured conductivities, but Cr₂O₃ at 3.4 times.", "The strongest bonds set the cubic forces' share, which says little of a loosely held atom.", "The carriers' medians are weighted by the heat that each mode carries, and that of the free path needn't be the product of the other two. These medians follow whichever modes still carry the heat, so more scattering can raise them.", "Branches are counted from the lowest at each wavevector.", "The phonons' mesh has 650 wavevectors, and a listed mode's share of the heat is that of all its equivalent wavevectors together. The modes nearest Γ also stand for the longer waves that the mesh misses, so their shares, and those of the lowest frequencies, depend on the mesh. The four-phonon rates are sampled at random, so the lifetime and share of a mode that is scattered mostly that way can be far off.", "Tunnelling between branches is in the conductivity, and is left out of the shares of the heat and of the medians.", "An element's sites are numbered in the order in which the structure lists them.", "The heat capacity and the diffusivity too are the vibrations' alone.", "Wavevectors q are in the reciprocal axes of the conventional cell.", "The remaining notes are on the crystal's structure and ground state.", "The gap in r²SCAN is typically 20 to 30% too narrow, by our tests.", "r²SCAN can choose the wrong magnetic order, or give one to a crystal that really has none."], "caution": "Some of these results are doubtful; see the notes after them.", "structure": {"cell": {"a": 4.009, "b": 13.836, "c": 13.821}, "sites": [["Rb", "4c", 0, 0.1062, 0.25], ["Gd", "8f", 0, 0.3656, 0.0613], ["Cu", "4c", 0, 0.8339, 0.25], ["S", "4a", 0, 0, 0], ["S", "4c", 0, 0.423, 0.25], ["S", "8f", 0, 0.2601, 0.6103]], "relaxed_in": "r²SCAN", "starting_structure": "a measured one from the Crystallography Open Database"}, "values": {"conductivity_W_per_m_K": 1.5, "conductivity_by_axis_W_per_m_K": {"a": 2.0, "b": 1.1, "c": 1.3}, "isotopically_pure_conductivity_W_per_m_K": 1.5, "conductivity_in_100_nm_grains_W_per_m_K": 1.2, "conductivity_by_axis_within_one_100_nm_grain_W_per_m_K": {"a": 1.7, "b": 0.88, "c": 1.0}, "frequency_below_which_heat_is_carried_in_100_nm_grains_cm-1": {"50%": 51, "90%": 99}, "percent_of_heat_by_the_lowest_three_branches_in_100_nm_grains": 53, "lattice_thermal_diffusivity_mm2_per_s": 0.87, "isochoric_heat_capacity_MJ_per_m3_K": 1.7, "heat_carriers": {"median_free_path_nm": 18, "median_speed_km_per_s": 2.1, "median_lifetime_ps": 7.2, "percent_of_heat_capacity_that_carries_half_the_heat": 0.89}, "frequency_below_which_heat_is_carried_cm-1": {"50%": 43, "90%": 92}, "percent_of_heat_by_frequency_cm-1": {"0 to 20": 13, "20 to 40": 31, "40 to 60": 23, "60 to 80": 16, "80 to 100": 9, "100 to 120": 3, "120 to 140": 1, "over 140": 4}, "percent_of_heat_by_branch": {"1": 21, "2": 19, "3": 21, "4": 6, "5": 9, "6": 2, "7 to 48": 23}, "modes_that_carry_the_most_heat": [{"branch": 3, "at": "q = (0, 1/5, 0)", "equivalent_wavevectors": 2, "frequency_cm-1": 20, "speed_km_per_s": 4.0, "lifetime_ps": 47, "percent_of_heat": 3.1}, {"branch": 3, "at": "q = (1/13, 0, 0)", "equivalent_wavevectors": 2, "frequency_cm-1": 30, "speed_km_per_s": 4.6, "lifetime_ps": 20, "percent_of_heat": 2.4}, {"branch": 3, "at": "q = (0, 1/5, 1/5)", "equivalent_wavevectors": 4, "frequency_cm-1": 28, "speed_km_per_s": 4.0, "lifetime_ps": 20, "percent_of_heat": 2.4}, {"branch": 3, "at": "q = (0, 0, 1/5)", "equivalent_wavevectors": 2, "frequency_cm-1": 22, "speed_km_per_s": 4.3, "lifetime_ps": 30, "percent_of_heat": 2.4}, {"branch": 3, "at": "q = (1/13, 0, 1/5)", "equivalent_wavevectors": 4, "frequency_cm-1": 35, "speed_km_per_s": 4.2, "lifetime_ps": 12, "percent_of_heat": 1.9}, {"branch": 1, "at": "q = (0, 1/5, 1/5)", "equivalent_wavevectors": 4, "frequency_cm-1": 16, "speed_km_per_s": 2.2, "lifetime_ps": 49, "percent_of_heat": 1.9}, {"branch": 3, "at": "q = (1/13, 1/5, 1/5)", "equivalent_wavevectors": 8, "frequency_cm-1": 41, "speed_km_per_s": 3.8, "lifetime_ps": 7.2, "percent_of_heat": 1.6}, {"branch": 2, "at": "q = (1/13, 1/5, 1/5)", "equivalent_wavevectors": 8, "frequency_cm-1": 25, "speed_km_per_s": 2.6, "lifetime_ps": 15, "percent_of_heat": 1.6}], "heat_capacity_weighted_anharmonic_linewidth_percent_of_frequency": 4.6, "cubic_forces_at_classical_thermal_displacements_percent_of_harmonic": 29, "four_phonon_percent_of_heat_carrying_phonons_scattering": 20, "tunnelling_percent_of_conductivity": 13}, "ground_state": {"method": "r²SCAN", "program": "dft", "energy_above_hull_meV_per_atom": 0, "magnetic_order": "antiferromagnetic"}, "notes_on_the_results": {"notes": ["The conductivity would be 29% higher without four-phonon scattering, and 1% lower in the relaxation-time approximation.", "Our own correction for the longest sound waves, which phono3py's mesh samples poorly, gives 10% of the conductivity.", "The grains' walls are taken to scatter every phonon. The conductivity in grains includes 0.19 W/(m K) of tunnelling, which was calculated again with the walls' scattering added to the modes' widths. The values by axis within one grain include tunnelling.", "Tunnelling isn't calculated again for the mean values without four-phonon scattering and with one isotope of each element, but is held at 0.19 W/(m K).", "By the fitted force constants, the lowest optical mode at Γ is 40 cm⁻¹, moving the atoms mostly along b, with 65% of its kinetic energy on Gd, 21% on S (10% on S3) and 12% on Rb; and the lowest mode of the waves that double the cell, at q = (0, 0, 1/2), is 25 cm⁻¹, moving the atoms mostly along b, with 57% of its kinetic energy on Gd, 21% on S (10% on S3) and 12% on Rb. Under 40 cm⁻¹ the fit can be off by tens of cm⁻¹, and can hide a weak instability. A mode can be low because its atoms are heavy, so these shares needn't show which atom is held most loosely.", "At 600 K its phonons are strongly damped. Heat then also shifts their frequencies, which is left out, and can change the value by a third or more.", "A separate calculation of its harmonic spectrum, by frozen waves, found no imaginary mode at its own wavevectors."]}, "run_times": {"this_property": ["Drawing of randomly displaced supercells: 1 s on 4 vCPUs (AMD EPYC).", "r²SCAN single point, 90 runs (spin-polarised): from 20 s (48 atoms, 4 k-points) to 2.7 min (80 atoms, 16 k-points) on 16 vCPUs (AMD EPYC), summing to 75 min.", "PBEsol single point, 2 runs (16 atoms, spin-polarised): 26 s (24 k-points) and 45 s (96 k-points) on 4 vCPUs (AMD EPYC).", "PBEsol relaxation (16 atoms, 24 k-points, spin-polarised, 6 steps): 45 s on 4 vCPUs (AMD EPYC).", "PBEsol relaxation (16 atoms, 80 k-points, spin-polarised, 2 steps): 14 s on 16 vCPUs (AMD EPYC).", "PBEsol single point with band energies (16 atoms, 96 k-points, bands at 84 k-points, spin-polarised): 29 s on 16 vCPUs (AMD EPYC).", "PBEsol single point with band energies (16 atoms, 96 k-points, bands at 8 k-points, spin-polarised): 59 s on 4 vCPUs (AMD EPYC).", "PBEsol DFPT permittivity and Born charges with their ground state (16 atoms, 80 k-points, further k-points of its own for the field's response, spin-polarised): 2.0 min on 16 vCPUs (AMD EPYC).", "phono3py and FourPhonon, phonon Boltzmann transport with three-phonon scattering and randomly sampled four-phonon processes, after a fit of force constants to given forces (16 atoms, 650 three-phonon q-points): 4.7 min on 16 vCPUs (AMD EPYC).", "Together these used 22 vCPU-hours."]}}